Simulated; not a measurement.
{"fragment": "CH2CCHCCH2", "formula": "C5H5", "face": "NiSi(010)", "about": "Part of a network of reactions for the thermal atomic layer deposition of NiSi on itself. The slab was cut from the crystal at rev-vdW-DF2's lattice (a = 5.156, b = 3.364, c = 5.600 Å), and is 6.7 Å thick, with its lowest 40% of atoms held and Ni and Si outermost. In rev-vdW-DF2 its surface energy is 16% above that of the lowest face that was tried, (111), at chemical potentials midway between those of the film's equilibria with its two neighbouring solids. In rev-vdW-DF2's tests of this slab with Cl, CO and an adatom, a finer k-mesh than the energies' moved an energy of adsorption by up to 0.01 eV (0.9%), a wider cell (where the site was the same) by 0.05 eV (3.9%), and more held layers by 0.03 eV (2.3%), where the percentages are of those energies' mean size. Large adsorbates in the wide cell also shift the top atoms sideways, by up to 0.5 Å, which those tests don't cover. ", "method": "Plane-wave PAW DFT. rev-vdW-DF2 made the structures and vibrations, from starts that learned potentials proposed, and r²SCAN+rVV10, optB88-vdW and RPBE are single points on those structures. optB88-vdW is close kin to rev-vdW-DF2, so their agreement shows little, and RPBE has no dispersion, so it binds large fragments too weakly. A star marks what is adsorbed. Each fragment is alone in its cell on a clean face, where a film that grows is crowded and rough. Energies are electronic, with no zero-point energy unless they say so. The slab is Ni40Si40, with its lowest 32 atoms held, in a cell of 1.16 nm² by 22.5 Å, with a dipole correction. Its k-mesh is 2×2 shifted for structures and 3×3 shifted for energies, which are extrapolated from a Gaussian smearing of 0.2 eV. Each energy had a search for lower electronic states. rev-vdW-DF2's also tested for a magnet, and the other methods have spin only where it found one. Free molecules and solids were relaxed in rev-vdW-DF2 too, in cells and meshes of their own, and each method has one cutoff for them and the slab. Atoms count as bonded within 1.22 times the sum of their covalent radii plus 0.1 Å, and hollows of different stacking aren't told apart. Wavenumbers are with the slab held still, so by the reduced mass the stretch of a bond to one of its atoms is too low, by up to about half where that atom is much the lighter.", "search": "The learned potential PET-MAD relaxed 112 starts, which were made by docking it at random sites. It then tried 96 changes to the lowest. Another learned potential relaxed 144 more starts. DFT relaxed 5 of the proposed structures.", "known_errors": ["Against 9 binding energies of H, O and small molecules on Ru, Rh and Ir, derived from measurements, the mean absolute error was 0.33 eV (29% of the mean size) in rev-vdW-DF2, 0.49 (43%) in r²SCAN+rVV10, 0.33 (29%) in optB88-vdW and 0.29 (25%) in RPBE. In rev-vdW-DF2, all of them were too strong. RPBE's error is mostly that of NH₃ and two alkanes, which it binds too weakly or not at all. In rev-vdW-DF2, 7 differences between them of over 0.2 eV (0.61 on average) were 25% off, and 100% had the right sign. So rev-vdW-DF2 missed our pass mark (0.2 eV and 25%, with differences under 50% off and 85% right in sign). Trends between faces are barely tested. No measured case had a halogen, a precursor or a large ligand, or was on Mo or a compound.", "A random 75 early fragments were searched again, about three times as hard and from another seed. In rev-vdW-DF2 that found a state over 0.1 eV lower (3% of a mean formation energy) in 6 of them, by at most 0.8 eV. The larger ones among them had had about 50 to 65 starts on PET-MAD, where later ones have 112."], "first_starts_that_became_something_else_on_PET-MAD": {"cyclo[C(CH2)C(CH2)CH]*": 2, "cyclo[C(CH2)CH2CCH]*": 1}, "formation_energy_eV": {"reaction": "5 CH4(g) → CH2CCHCCH2* + 7.5 H2(g)", "rev-vdW-DF2": 4.3, "r²SCAN+rVV10": 4.65, "optB88-vdW": 4.32, "RPBE": 6.05, "range": "1.75 eV, 36% of their mean size (0.35 eV without RPBE)", "signs": "agree"}, "in_rev-vdW-DF2": {"bonded": "C to 1 Si (×2); C to 1 Ni (×2); C to 1 Ni and 1 Si", "bonds_to_the_slab_Å": {"C1–Si(s)": [1.92], "C4–Si(s)": [1.92], "C5–Ni(s)": [2.23], "C7–Si(s)": [1.91], "C7–Ni(s)": [2.08], "C8–Ni(s)": [2.16]}, "own_bonds_Å": {"C1–C4": 1.51, "C4–C5": 1.4, "C5–C7": 1.47, "C7–C8": 1.41}, "bader_charge_e": -2.07, "bader_charges_e": {"C1": -0.61, "C4": -0.7, "C5": -0.09, "C7": -0.7, "C8": -0.13}, "work_function_eV": {"clean": 5.01, "with_it": 4.48}, "d_band_centre_of_the_bonded_atoms_when_clean_eV": -1.77, "largest_move_of_a_slab_atom_Å": 0.2, "poses_and_their_eV_above_it_on_the_structures_mesh": [["C to 1 Si (×2); C to 1 Ni (×2); C to 1 Ni and 1 Si", 0.0], ["C to 1 Si (×2); C to 2 Ni; C to 1 Ni; C to 1 Ni and 1 Si", 0.23], ["C to 1 Si (×3)", 0.29], ["C to 1 Si (×2); C to 1 Ni (×2); C to 1 Ni and 1 Si", 0.34], ["C to 1 Ni; C to 1 Ni and 1 Si; C to 1 Si (×2)", 0.52]], "structure_Å": "C1 0.00 0.00 1.68; H2 -1.05 -0.30 1.83; H3 0.62 -0.27 2.55; C4 0.17 1.44 1.26; C5 1.24 2.19 1.74; H6 1.84 1.75 2.56; C7 1.50 3.61 1.49; C8 2.59 4.23 2.14; H9 3.19 3.66 2.87; H10 2.67 5.31 2.21; Si(s) 0.80 -0.61 0.05; Si(s) -1.15 2.08 0.02; Ni(s) 2.21 1.24 -0.02; Si(s) 0.79 4.60 0.03; Ni(s) 3.03 3.75 0.08"}, "run_times": ["a search for a fragment's poses with the learned potential PET-MAD (90 atoms): 509 s on 16 vCPUs (AMD EPYC).", "relaxations with a learned potential, and not DFT (90 atoms): 20 s on one shared H100.", "rev-vdW-DF2 relaxation of a slab, 6 runs (80 to 90 atoms): 40 to 145 s each on 16 vCPUs (AMD EPYC, Intel Xeon).", "rev-vdW-DF2 single point on a slab, with a search for lower electronic states, 3 runs (80 to 90 atoms): 25 to 504 s each on 16 vCPUs (AMD EPYC, Intel Xeon).", "r²SCAN+rVV10 single point on a slab, with a search for lower electronic states, 2 runs (80 to 90 atoms): 177 to 243 s each on 16 vCPUs (Intel Xeon).", "optB88-vdW single point on a slab, with a search for lower electronic states, 2 runs (80 to 90 atoms): 48 to 160 s each on 16 vCPUs (Intel Xeon).", "RPBE single point on a slab, with a search for lower electronic states, 2 runs (80 to 90 atoms): 28 to 40 s each on 16 vCPUs (AMD EPYC).", "rev-vdW-DF2 force constants of an adsorbate by finite differences in the DFT code, 2 runs (90 atoms): 513 to 965 s each on 16 vCPUs (AMD EPYC, Intel Xeon)."]}